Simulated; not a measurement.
{"property": "core-level binding energies and their shifts (XPS)", "surface": "Si(111), with one Cl on each top Si atom", "species": "F2 (fluorine), after a reaction on the surface. It is split into 2 × F (bonded to the surface's Si). Within the adsorbate 1 F–F bond opened. Within the slab 1 Si–Si bond opened.", "structure_from": "r²SCAN+rVV10 in our DFT code relaxed it, after a search with a learned potential. That search was for the whole adsorbate and met this product on the way, so other products may lie lower, and the barrier to it wasn't calculated. In that functional it lies at -6.22 eV from the clean slab and the free adsorbate.", "series": ["Core levels of the products of the adsorption of fluorinating gases on Si(111), with one Cl on each top Si atom, changing the gas", "Core levels of the products of the adsorption of F2 on Si(111), changing how the surface is ended"], "slab": "The slab was cut from the bulk crystal, with 3 bilayers and an H-capped back. The lowest bilayer and its H are held. Here its cell has 54 Si, 9 H, 9 Cl and 2 F in all, on 1.15 nm², which makes 0.87 of the added species per nm².", "definition": "A binding energy is the energy that takes one electron out of that atom's core shell, with the other electrons relaxed and the nuclei held, as in the main line of an X-ray photoelectron spectrum (XPS). It counts from the clean face's vacuum level, with the substrate's own lines held where they are on the clean face, as spectra are aligned in practice. A measured spectrum counts from the sample's Fermi level, and so lies several eV lower, so it's the distances between the lines here, the substrate's included, that compare with one. A shift is this line less the other, so that a positive one is a higher binding energy. Its initial-state part is the change in the depth of the shell's Kohn–Sham level without a hole, and its final-state part is the rest, which is negative where the hole is better screened. Satellites, multiplets and vibrations are left out.", "method": "Plane-wave PAW DFT in VASP 6.6.1, in r²SCAN, HSE06 and PBEsol, all on that one structure, with a cutoff of 450 eV, real-space projectors, Gaussian smearing of 0.05 eV, a shifted 2×2 mesh, and the Coulomb kernel cut off across the vacuum. The PAW files are Si_GW, H, Cl_GW and F. Each energy is the difference of two self-consistent total energies, with and without the hole (ΔSCF). The hole is spherical and has no spin, and the rest of the core is frozen. The runs have no spin. The electron leaves the slab. Our own classical correction turns the thin slab, with a hole in every cell, into a thick solid with one hole. It treats the hole as a charge in a layered dielectric (after Komsa and Pasquarello, Phys. Rev. Lett. 110, 095505, 2013), whose permittivity is the slab's own answer to a field in r²SCAN. With a hole the bands' fillings are held, with few or no empty bands, so VASP's warnings of too few bands and of their order are expected. The energy is minimised until a step gains under 3 meV, or for at most 16 steps (twice, if those still gain over 30), in PBEsol from the ground state's orbitals, and then in each other functional from the last one's. That aims at the state which grows out of the ground state, though where the hole pulls an empty level down, electrons can drift into it. HSE06 took one point of that mesh, plus r²SCAN's change from there to the whole mesh. Charges are Bader's, from critic2, and count the hole's own. They're only a rough guide to a shift, since a hole makes its atom's basin swell, and the border between two atoms of one element moves easily. So a species' gain of Bader electrons overstates what the hole draws from the slab, most of all where its atom is bonded to the surface. A bond here is a distance within about 0.4 Å of the sum of two covalent radii.", "scale": "The calculation gives only differences, so each functional is made to match one measured line of each element, which no shift depends on: F 1s at 694.31 eV in HF gas (as given by Beach, 1985); Si 2p3/2 at 107.1 eV in SiH4 gas (our estimate from the 107.3 eV that Ozaki et al., 2016 give for Si 2p, which we take for the doublet's centre).", "known_errors": "Our lab check was on bare and ended faces of Si, Ge, diamond and SiC, small organic molecules on Si and Ge, and bare III–V faces. r²SCAN missed 31 measured shifts between two lines of one element in one sample by 0.12 eV on average, or 25% of their mean size (HSE06 by 0.12 eV and PBEsol by 0.14 eV), and by 0.6 at most, and had the right sign in 24 of the 25 of 0.2 eV or more. It missed 6 distances between lines of unlike elements by 0.17 eV on average, or 0.06% (HSE06 by 0.16 eV and PBEsol by 0.24 eV), and by 0.3 at most. In a change of those from one species or surface to another it missed by 0.23 eV, or 25% of the changes' mean size. That met our own marks. On the molecules by which we chose the PAW files, r²SCAN's shifts differed on average from those of all-electron PySCF, whose whole core relaxes, by 0.03 eV for F (3%; 8 molecules; 0.01 eV in the final-state part alone) and 0.18 eV for Si (7%; 6 molecules; 0.11 eV in the final-state part alone). In tests on a few insulators and semiconductors, a line moved by 0.03 eV on average and 0.16 at most with the holes twice as far apart, at the same coverage (21 holes, in PBEsol); by 0.03 eV on average and 0.10 at most with a thicker slab (9 holes, in PBEsol); by 0.01 eV on average and 0.08 at most with a finer k-mesh (15 holes, in PBEsol); by 0.03 eV on average and 0.13 at most with a cutoff of 600 eV and exact projectors (9 holes, in r²SCAN). No shift of a surface species from a free molecule was checked against measurements, and such a one also has the error of the face's vacuum level. The lines are for this coverage, and include the field of the species in the other cells. In three PBEsol tests outside metals, a quarter of the coverage moved a line by 0.14 to 0.37 eV, or 14 to 27% of the species' change to the vacuum level. A line also depends on its structure: bonds 0.02 Å shorter moved one molecule's Hf 4f by 0.22 eV.", "substrate": {"about": "Its own lines are of a hole on one atom near the clean slab's middle, which is only 6 Å under its outermost atoms, moved by their initial-state shifts to the mean of that element's atoms there.", "binding_energy_eV": {"Si 2p3/2": {"r²SCAN": 105.07, "HSE06": 105.23, "PBEsol": 105.14}}, "electronic_permittivity_in_the_slab's_middle_in_r²SCAN": 10.4, "change_of_the_vacuum_level_from_the_clean_face's_in_r²SCAN_eV": 0.26}, "lines": [{"line": "F 1s", "atom": "F1", "which_is": "F, bonded to Si of the surface", "atoms_like_it_with_itself": 1, "bond_lengths_ang": {"surface Si": [1.6]}, "height_over_the_clean_face's_outermost_heavy_atom_ang": 0.3, "binding_energy_eV": {"r²SCAN": 690.45, "HSE06": 690.38, "PBEsol": 690.44}, "shifts": [{"from": "free F2's F bonded to F", "eV": {"r²SCAN": -6.3, "HSE06": -6.35, "PBEsol": -6.4}, "initial-state_part_in_r²SCAN_eV": -3.09, "final-state_part_in_r²SCAN_eV": -3.21}], "in_r²SCAN": {"bader_charge_without_and_with_the_hole_e": [-0.84, -0.05], "species'_gain_of_bader_electrons_with_the_hole": 0.21, "correction_for_the_hole's_images_already_included_eV": 2.66}}, {"line": "F 1s", "atom": "F2", "which_is": "F, bonded to Si of the surface", "atoms_like_it_with_itself": 1, "bond_lengths_ang": {"surface Si": [1.64]}, "height_over_the_clean_face's_outermost_heavy_atom_ang": -3.8, "binding_energy_eV": {"r²SCAN": 691.59, "HSE06": 691.54, "PBEsol": 691.42}, "shifts": [{"from": "free F2's F bonded to F", "eV": {"r²SCAN": -5.15, "HSE06": -5.2, "PBEsol": -5.42}, "initial-state_part_in_r²SCAN_eV": -1.47, "final-state_part_in_r²SCAN_eV": -3.68}], "in_r²SCAN": {"bader_charge_without_and_with_the_hole_e": [-0.91, -0.12], "species'_gain_of_bader_electrons_with_the_hole": 0.19, "correction_for_the_hole's_images_already_included_eV": 2.39}}, {"line": "Si 2p3/2", "atom": "Si3", "which_is": "surface Si bonded to 3 Si, and to F of the species", "atoms_like_it_with_itself": 1, "bond_lengths_ang": {"Si": [2.36, 2.37, 2.37], "species F": [1.6]}, "height_over_the_clean_face's_outermost_heavy_atom_ang": -1.3, "binding_energy_eV": {"r²SCAN": 105.81, "HSE06": 105.96, "PBEsol": 105.81}, "shifts": [{"from": "the substrate's own line", "eV": {"r²SCAN": 0.75, "HSE06": 0.73, "PBEsol": 0.68}, "initial-state_part_in_r²SCAN_eV": 0.22, "final-state_part_in_r²SCAN_eV": 0.53}], "in_r²SCAN": {"bader_charge_without_and_with_the_hole_e": [1.01, -0.15], "correction_for_the_hole's_images_already_included_eV": 2.52}}, {"line": "Si 2p3/2", "atom": "Si4", "which_is": "surface Si bonded to 3 Si, and to F of the species", "atoms_like_it_with_itself": 1, "bond_lengths_ang": {"Si": [2.33, 2.33, 2.34], "species F": [1.64]}, "height_over_the_clean_face's_outermost_heavy_atom_ang": -5.4, "binding_energy_eV": {"r²SCAN": 106.24, "HSE06": 106.39, "PBEsol": 106.18}, "shifts": [{"from": "the substrate's own line", "eV": {"r²SCAN": 1.17, "HSE06": 1.16, "PBEsol": 1.04}, "initial-state_part_in_r²SCAN_eV": 0.83, "final-state_part_in_r²SCAN_eV": 0.34}], "in_r²SCAN": {"bader_charge_without_and_with_the_hole_e": [0.6, -0.41], "correction_for_the_hole's_images_already_included_eV": 2.36}}], "agreement_of_the_functionals": {"shifts_whose_sign_they_agree_on": 4, "shifts_whose_sign_they_disagree_on": 0, "their_mean_span": "0.14 eV, or 4% of the shifts' mean size"}, "clean_face's_top_atoms'_binding_energies_in_r²SCAN_eV": ["Si bonded to Cl and 3 Si, 2.1 Å deep: 105.86", "Si bonded to 4 Si, 2.8 Å deep: 104.90"], "structure": {"about": "In Å, with z along the outward normal. The atoms with lines are numbered, and the rest of the species and the slab's nearest atoms follow.", "cell_ang": [[11.531, 0.0, 0.0], [-5.766, 9.986, 0.0], [0.0, 0.0, 21.0]], "atoms": ["F1 0.00 0.00 0.00", "F2 0.00 0.00 -4.05", "Si3 0.00 0.00 -1.60", "Si4 0.00 0.00 -5.69", "Si 1.96 1.13 -6.28", "Si 0.00 -2.26 -6.28", "Si -1.96 1.13 -6.28", "Si 2.01 -1.16 -2.06", "Si 0.00 2.32 -2.06", "Si -2.01 -1.16 -2.06", "Cl 2.54 -1.47 -0.09", "Cl 0.00 2.94 -0.09", "Cl -2.55 -1.47 -0.09"]}, "run_times": ["the ground state of a slab in VASP, in PBEsol and then r²SCAN, with its answer to a field (74 atoms): 545 s on 16 vCPUs (AMD EPYC).", "the ground state of a slab in VASP, in PBEsol and then r²SCAN and then HSE06 (74 atoms): 449 s on 16 vCPUs (Intel Xeon).", "a core hole of a slab in VASP, in PBEsol and then r²SCAN, 4 runs (74 atoms): 241 to 337 s each on 16 vCPUs (AMD EPYC, Intel Xeon).", "a core hole of a slab in VASP, in PBEsol and then r²SCAN and then HSE06, 4 runs (74 atoms): 249 to 364 s each on 16 vCPUs (Intel Xeon)."]}